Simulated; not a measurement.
{"formula": "SrCa4P8", "space_group": "C2/m", "property": "spin–orbit splittings at the band edges", "method": {"name": "r²SCAN with spin–orbit coupling", "program": "dft", "known_error": "In our tests on 11 semiconductors with no atom heavier than tellurium, r²SCAN's split-off energies were typically 5% under the measured ones (in Carrier and Wei, arXiv:cond-mat/0403409), while its gaps are usually too narrow, and its spin splittings have had only one test against measurement (Sakano et al., arXiv:1205.3005)."}, "notes": ["The bands, and so the gap, were made self-consistent with spin–orbit coupling, with no atom moved.", "The crystal has an inversion, which with time reversal keeps every level twofold, so no band's spins are split.", "Coordinates of k are in the reciprocal axes of the conventional cell.", "The remaining notes are on the crystal's structure and ground state.", "The gap in r²SCAN is typically 20 to 30% too narrow, by our tests."], "structure": {"cell": {"a": 6.993, "b": 11.929, "c": 7.545, "beta": 107.18}, "sites": [["Sr", "2a", 0, 0, 0], ["Ca", "4g", 0, 0.3262, 0], ["Ca", "4h", 0, 0.1645, 0.5], ["P", "4i", 0.2805, 0, 0.7425], ["P", "4i", 0.4486, 0, 0.3386], ["P", "8j", 0.2221, 0.3453, 0.7332]], "relaxed_in": "r²SCAN", "starting_structure": "a calculated one, made by putting other elements into a structure from the Materials Project or the Crystallography Open Database and relaxing it with the learned potential PET-OMat"}, "values": {"r²SCAN_gap_without_the_coupling_eV": 1.41, "r²SCAN_gap_with_the_coupling_eV": 1.4, "valence_top_at": "near k = (0.68, 0, −0.31)", "conduction_bottom_at": "near k = (0.67, 0, −0.42)", "valence_spin_splitting_meV": 0, "valence_spin_splitting_coefficient_α_eV_Å": 0, "conduction_spin_splitting_meV": 0, "conduction_spin_splitting_coefficient_α_eV_Å": 0}, "ground_state": {"method": "r²SCAN", "program": "dft", "energy_above_hull_meV_per_atom": 7, "magnetic_order": "none"}, "notes_on_the_results": {"notes": ["Without the coupling, neither edge is a threefold level that lies clear of the other bands, so no split-off energy is given."]}, "run_times": {"this_property": ["r²SCAN+SOC single point with band energies (13 atoms, 32 k-points, with a search for the band edges over many further k-points): 16 s on 16 vCPUs (AMD EPYC)."]}}